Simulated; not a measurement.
{"conductor": "Au (fcc)", "space_group": "Fm-3m (225)", "shape": "a free-standing (111) film", "atoms_in_the_bare_cut's_repeat": "Au5", "nominal_thickness_nm_at_r²SCAN's_lattice": 1.19, "series": ["The (111) films of Au (fcc)", "Conductors' bare films of about 1.15 nm in thickness"], "about": "The ballistic conductance counts the channels that are open along the current, with the atoms at rest. It's the most that this perfect periodic structure could pass, with ideal contacts, and isn't a resistivity: a real line conducts far less once it's longer than a mean free path, and roughness can scatter its surface's states most.", "method": "Plane-wave PAW DFT in VASP, in r²SCAN, PBEsol, RPBE and PBEsol+SOC, at 450 eV, with the datasets Au, about 15 Å of vacuum and no dipole correction. The structure is r²SCAN's, and in PBEsol and RPBE it's scaled evenly to that method's own bulk volume, without being relaxed again. PBEsol+SOC adds spin–orbit coupling to PBEsol's converged potential, without further self-consistency. The self-consistent run, which gives the work function, has a Gaussian smearing of 0.06 eV, and k-points that span 96 Å or more. In its fixed potential we took the bands and their slopes at 1092 k-points in r²SCAN, on a mesh that is 4 times as fine near the Fermi level. Our own script then continued each level linearly across its cell of that mesh, found the chemical potential at 300 K, and averaged the number of open channels over the electrons' energies. The bulk's values are calculated likewise, along the same direction. The nominal thickness is that of a layer that holds the conductor's atoms at the bulk's mean volume for an atom. The excess energy is at 0 K, over as much of the bulk crystal as its atoms make. 1 fΩ m² is 10⁻¹⁵ Ω m², and one quantum is 77.5 µS.", "structure_found_by": "It's a flat cut through the crystal. It keeps r²SCAN's bulk lattice along its plane, in the shortest repeat. PBEsol relaxed all its atoms, both as cut and from a shaken start with no symmetry. The shaken one ended no lower, to within 4 meV, so r²SCAN then relaxed the other. Longer repeats and other packings weren't searched, so it needn't be the lowest form, and a real film might reconstruct or break up. r²SCAN's relaxation has 0.1 eV of smearing, and k-points that span 40 Å or more. With those it also tried a start with parallel moments and one with mixed signs. No moment of 0.1 μB stayed that lowers the cell by 3 meV, so the final runs start with no spin.", "tests": "Our sums gave free electrons' exact conductance within 1% in one, two and three dimensions, but they can miscount at a node or a small gap, usually upwards, unless the mesh there is very fine. Several metals' bulk conductances are within about 1% of those that a second code, our DFT code, gave by another method, and CoSi's and CuAl2's within 3%. A finer mesh moved most tested bulks' by at most about 1%. In seven films, of Cu, Ru, Mo, NiAl, MoP, CoSi and NbAs, a cutoff of 600 eV, 5 Å more vacuum, denser k-points or a finer mesh for the bands moved r²SCAN's conductance by at most 1.1%, its excess energy by 0.4% and its work function by 0.03 eV (0.7%). ", "lab_check": "The conductance hasn't been checked against measurements. The work functions missed our check, on 24 clean faces of ten elements, in films of 1.5 nm or more, against Derry, Kern and Worth's recommended values (as arXiv:1902.07811 quotes them). On average r²SCAN's were 0.28 eV (5.9%) off, PBEsol's 0.20 eV (4.2%) and RPBE's 0.41 eV (8.7%), mostly too low, where our mark was 5%. Their changes between faces were 38 to 43% off, against a mark of 35%, though about 89% had the right sign.", "results": {"r²SCAN": {"ballistic_conductance_along": {"[10-1]": {"in_quanta_of_2e2_over_h_per_nm_of_width": 14.4, "per_area_of_the_cross_section_per_fOhm_m2": 0.935, "the_bulk's_per_fOhm_m2": 0.902, "over_the_bulk's": 1.04, "quanta_with_the_chemical_potential_shifted_by_eV": {"-0.2": 14.0, "-0.1": 14.3, "+0.1": 14.4, "+0.2": 14.4}, "conductivity_over_the_bulk's_if_all_states_had_one_lifetime": 0.998}, "[1-21]": {"in_quanta_of_2e2_over_h_per_nm_of_width": 13.3, "per_area_of_the_cross_section_per_fOhm_m2": 0.862, "the_bulk's_per_fOhm_m2": 0.865, "over_the_bulk's": 0.996, "quanta_with_the_chemical_potential_shifted_by_eV": {"-0.2": 12.9, "-0.1": 13.2, "+0.1": 13.3, "+0.2": 13.3}, "conductivity_over_the_bulk's_if_all_states_had_one_lifetime": 0.998}}, "density_of_states_at_the_chemical_potential_per_eV_and_atom_of_the_conductor": 0.29, "the_bulk's_density_of_states": 0.27, "work_function_eV": 5.21, "excess_energy_eV_per_atom": 0.16, "excess_energy_per_nominal_surface_J_m2": 0.87}, "PBEsol": {"lengths_scaled_by": 0.9891, "ballistic_conductance_along": {"[10-1]": {"in_quanta_of_2e2_over_h_per_nm_of_width": 14.3, "per_area_of_the_cross_section_per_fOhm_m2": 0.94, "the_bulk's_per_fOhm_m2": 0.918, "over_the_bulk's": 1.02, "quanta_with_the_chemical_potential_shifted_by_eV": {"-0.2": 14.0, "-0.1": 14.1, "+0.1": 14.6, "+0.2": 14.8}, "conductivity_over_the_bulk's_if_all_states_had_one_lifetime": 0.983}, "[1-21]": {"in_quanta_of_2e2_over_h_per_nm_of_width": 13.2, "per_area_of_the_cross_section_per_fOhm_m2": 0.867, "the_bulk's_per_fOhm_m2": 0.883, "over_the_bulk's": 0.981, "quanta_with_the_chemical_potential_shifted_by_eV": {"-0.2": 12.9, "-0.1": 13.0, "+0.1": 13.5, "+0.2": 13.7}, "conductivity_over_the_bulk's_if_all_states_had_one_lifetime": 0.983}}, "density_of_states_at_the_chemical_potential_per_eV_and_atom_of_the_conductor": 0.299, "the_bulk's_density_of_states": 0.284, "work_function_eV": 5.3, "excess_energy_eV_per_atom": 0.177, "excess_energy_per_nominal_surface_J_m2": 0.98}, "RPBE": {"lengths_scaled_by": 1.0173, "ballistic_conductance_along": {"[10-1]": {"in_quanta_of_2e2_over_h_per_nm_of_width": 14.2, "per_area_of_the_cross_section_per_fOhm_m2": 0.906, "the_bulk's_per_fOhm_m2": 0.873, "over_the_bulk's": 1.04, "quanta_with_the_chemical_potential_shifted_by_eV": {"-0.2": 13.6, "-0.1": 14.0, "+0.1": 14.2, "+0.2": 14.2}, "conductivity_over_the_bulk's_if_all_states_had_one_lifetime": 1.0}, "[1-21]": {"in_quanta_of_2e2_over_h_per_nm_of_width": 13.1, "per_area_of_the_cross_section_per_fOhm_m2": 0.838, "the_bulk's_per_fOhm_m2": 0.836, "over_the_bulk's": 1.0, "quanta_with_the_chemical_potential_shifted_by_eV": {"-0.2": 12.6, "-0.1": 12.9, "+0.1": 13.1, "+0.2": 13.2}, "conductivity_over_the_bulk's_if_all_states_had_one_lifetime": 1.0}}, "density_of_states_at_the_chemical_potential_per_eV_and_atom_of_the_conductor": 0.319, "the_bulk's_density_of_states": 0.295, "work_function_eV": 5.02, "excess_energy_eV_per_atom": 0.099, "excess_energy_per_nominal_surface_J_m2": 0.52}, "PBEsol+SOC": {"lengths_scaled_by": 0.9891, "ballistic_conductance_along": {"[10-1]": {"in_quanta_of_2e2_over_h_per_nm_of_width": 14.4, "per_area_of_the_cross_section_per_fOhm_m2": 0.948, "the_bulk's_per_fOhm_m2": 0.917, "over_the_bulk's": 1.03, "quanta_with_the_chemical_potential_shifted_by_eV": {"-0.2": 13.9, "-0.1": 14.1, "+0.1": 14.6, "+0.2": 14.8}, "conductivity_over_the_bulk's_if_all_states_had_one_lifetime": 0.986}, "[1-21]": {"in_quanta_of_2e2_over_h_per_nm_of_width": 13.4, "per_area_of_the_cross_section_per_fOhm_m2": 0.878, "the_bulk's_per_fOhm_m2": 0.884, "over_the_bulk's": 0.994, "quanta_with_the_chemical_potential_shifted_by_eV": {"-0.2": 12.9, "-0.1": 13.1, "+0.1": 13.6, "+0.2": 13.7}, "conductivity_over_the_bulk's_if_all_states_had_one_lifetime": 0.986}}, "density_of_states_at_the_chemical_potential_per_eV_and_atom_of_the_conductor": 0.321, "the_bulk's_density_of_states": 0.3}}, "agreement_on_the_conductance_per_area": {"[10-1]": {"range_across_methods_as_percent_of_their_mean": 5, "it_is": "within 3% of the bulk's in at least one method"}, "[1-21]": {"range_across_methods_as_percent_of_their_mean": 5, "it_is": "within 3% of the bulk's in at least one method"}}, "inside_the_film": {"about": "In r²SCAN. The shares of the conductance along [10-1] weigh each state by its projections on the atoms' spheres, which favour d orbitals.", "layers": 5, "spacings_of_the_top_layers_in_the_bulk_and_here_A": [[2.383, 2.395], [2.383, 2.351], [2.383, 2.351]], "percent_of_the_conductance_by_layer_from_the_top": [["Au", 21.2], ["Au", 19.0], ["Au", 19.6], ["Au", 19.0], ["Au", 21.2]]}, "structure_in_r²SCAN": {"repeat_A": [[2.9184, 0.0, 0.0], [1.4592, 2.5274, 0.0]], "currents'_directions": {"[10-1]": [1.0, 0.0, 0.0], "[1-21]": [0.0, -1.0, 0.0]}, "atoms_A": [["Au", 1.459, 0.842, 7.504], ["Au", 0.0, 0.0, 9.899], ["Au", 2.918, 1.685, 12.25], ["Au", 1.459, 0.842, 14.601], ["Au", 0.0, 0.0, 16.996]]}, "run_times": ["r²SCAN relaxation of a bulk crystal, in VASP, 2 runs (1 atoms): 11 to 29 s each on 16 vCPUs (AMD EPYC, Intel Xeon).", "r²SCAN bands of a bulk crystal, in VASP (1 atoms): 140 s on 16 vCPUs (AMD EPYC).", "PBEsol relaxation of a bulk crystal, in VASP, 2 runs (1 atoms): 5 to 12 s each on 16 vCPUs (AMD EPYC).", "PBEsol bands of a bulk crystal, in VASP (1 atoms): 50 s on 16 vCPUs (AMD EPYC).", "RPBE relaxation of a bulk crystal, in VASP, 2 runs (1 atoms): 8 to 11 s each on 16 vCPUs (AMD EPYC).", "RPBE bands of a bulk crystal, in VASP (1 atoms): 76 s on 16 vCPUs (Intel Xeon).", "PBEsol bands with spin–orbit coupling of a bulk crystal, in VASP (1 atoms): 169 s on 16 vCPUs (Intel Xeon).", "PBEsol relaxation of a film, in VASP, 2 runs (5 atoms): 44 to 158 s each on 16 vCPUs (Intel Xeon).", "r²SCAN relaxation of a film, in VASP (5 atoms): 159 s on 16 vCPUs (AMD EPYC).", "r²SCAN single point of a film, in VASP, 2 runs (5 atoms): 107 to 154 s each on 16 vCPUs (AMD EPYC, Intel Xeon).", "r²SCAN bands of a film, in VASP (5 atoms): 1,692 s on 16 vCPUs (AMD EPYC).", "r²SCAN single point of a bulk crystal, in VASP (1 atoms): 215 s on 16 vCPUs (AMD EPYC).", "PBEsol bands of a film, in VASP (5 atoms): 644 s on 16 vCPUs (AMD EPYC).", "PBEsol single point of a bulk crystal, in VASP (1 atoms): 62 s on 16 vCPUs (AMD EPYC).", "RPBE bands of a film, in VASP (5 atoms): 905 s on 16 vCPUs (Intel Xeon).", "RPBE single point of a bulk crystal, in VASP (1 atoms): 89 s on 16 vCPUs (AMD EPYC).", "PBEsol bands with spin–orbit coupling of a film, in VASP (5 atoms): 3,432 s on 16 vCPUs (Intel Xeon)."]}